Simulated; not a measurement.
{"formula": "Sr2PbTe3", "space_group": "Immm", "property": "spin–orbit splittings at the band edges", "method": {"name": "r²SCAN with spin–orbit coupling", "program": "dft", "known_error": "In our tests on 11 semiconductors with no atom heavier than tellurium, r²SCAN's split-off energies were typically 5% under the measured ones (in Carrier and Wei, arXiv:cond-mat/0403409), while its gaps are usually too narrow, and its spin splittings have had only one test against measurement (Sakano et al., arXiv:1205.3005)."}, "notes": ["The bands, and so the gap, were made self-consistent with spin–orbit coupling, with no atom moved.", "The crystal has an inversion, which with time reversal keeps every level twofold, so no band's spins are split.", "Coordinates of k are in the reciprocal axes of the conventional cell.", "The remaining notes are on the crystal's structure and ground state.", "Without spin–orbit coupling, the gap in r²SCAN+rVV10 of a compound of Pb, Bi or Po can be far wider than the real one, as it is in PbTe and Bi₂Te₃.", "With spin–orbit coupling a gap in r²SCAN+rVV10 is usually too narrow, so it needn't be nearer the real one than the gap without."], "values": {"r²SCAN_gap_without_the_coupling_eV": 2.0, "r²SCAN_gap_with_the_coupling_eV": 1.56, "valence_top_at": "near k = (0, 0, 0.38)", "conduction_bottom_at": "zone-boundary point k = (0, 0.5, 0.5)", "valence_spin_splitting_meV": 0, "valence_spin_splitting_coefficient_α_eV_Å": 0, "conduction_spin_splitting_meV": 0, "conduction_spin_splitting_coefficient_α_eV_Å": 0}, "structure": {"cell": {"a": 4.678, "b": 6.607, "c": 14.062}, "sites": [["Sr", "4i", 0, 0, 0.3336], ["Pb", "2a", 0, 0, 0], ["Te", "2d", 0.5, 0, 0.5], ["Te", "4j", 0.5, 0, 0.1641]], "relaxed_in": "r²SCAN+rVV10", "starting_structure": "a calculated one from the Alexandria database"}, "ground_state": {"method": "r²SCAN+rVV10", "program": "dft", "energy_above_hull_meV_per_atom": 14, "magnetic_order": "none"}, "notes_on_the_results": {"notes": ["Without the coupling, the conduction edge at the zone-boundary point k = (0.5, 0.5, 0) has three levels within 1.52 eV. With it, the second pair of levels there lies 1.62 eV higher than the first, and the third 2.03 eV higher. The closest fit to one threefold level has a split-off energy of 1.09 eV. That doesn't count as a value, since levels so far apart may be unrelated, and fit by chance.", "Without the coupling, the valence edge isn't a threefold level that lies clear of the other bands, so it gets no split-off energy."]}, "run_times": {"this_property": ["r²SCAN single point, 2 runs (6 atoms): 8 s (48 k-points) and 12 s (200 k-points) on 4 vCPUs (Intel Xeon).", "r²SCAN single point with band energies, 4 runs (6 atoms, 48 k-points): from 11 s (bands at 30 k-points) to 17 s (bands at 79 k-points) on 4 vCPUs (Intel Xeon), summing to 54 s.", "r²SCAN+SOC single point with band energies (6 atoms, 48 k-points, with a search for the band edges over many further k-points): 13 s on 16 vCPUs (Intel Xeon).", "Together these used 8.4 vCPU-minutes."]}}